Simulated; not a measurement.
{"formula": "KOs(PO4)2", "space_group": "R-3", "property": "magnetic ordering temperature, exchange couplings and magnons", "method": {"name": "r²SCAN fit to collinear orders' energies, with a classical Monte Carlo", "program": "The DFT code and UppASD 6.0.2", "known_error": "On insulators in our tests, it came within a quarter of the measured ordering temperature for 8 of 17, and was mostly too high."}, "notes": ["These values belong to the calculated collinear order, which may well not be the real one, and another order would have others.", "The couplings are from the energies of collinear orders, with the relaxed crystal held. 6 runs were made, in cells of up to 24 atoms. The k-meshes have 30 to 49 points.", "The model leaves out anisotropy, which can hold a collinear order against a small gain.", "The Curie–Weiss temperature is much rougher than an ordering temperature, and can have the wrong sign where couplings compete.", "A coupling's neighbours are the number of such pairs that an atom of its first site has, on average.", "With the same couplings, quantum spins S would have mean-field and Curie–Weiss temperatures (S + 1)/S times as large as these classical ones.", "The values leave out spin–orbit coupling.", "The remaining notes are on the crystal's structure and ground state.", "With spin–orbit coupling a gap in r²SCAN is usually too narrow, so it needn't be nearer the real one than the gap without.", "The magnetic orders were compared without spin–orbit coupling, which is strong on Os, and can change which is lowest.", "r²SCAN can choose the wrong magnetic order, or give one to a crystal that really has none."], "caution": "Some of these results are doubtful; see the notes after them.", "values": {"neel_temperature_K": null, "mean_field_temperature_K": null, "curie_weiss_temperature_K": -123, "model_keeps_the_order": false, "magnon_bandwidth_meV": null, "mean_spins_with_what_they_induce_μB": {"Os": 3.0}, "chief_couplings": [{"pair": "Os–Os", "distance_Å": 4.79, "neighbours": 6, "spins": "67% opposed", "J_meV": -5.29}]}, "structure": {"cell": {"a": 4.792, "c": 25.224}, "sites": [["K", "3a", 0, 0, 0], ["Os", "3b", 0, 0, 0.5], ["P", "6c", 0, 0, 0.235], ["O", "6c", 0, 0, 0.2937], ["O", "18f", 0.016, 0.3819, 0.8786]], "relaxed_in": "r²SCAN", "starting_structure": "a calculated one, made by putting other elements into a structure from the Materials Project or the Crystallography Open Database and relaxing it with the learned potential PET-OMat"}, "ground_state": {"method": "r²SCAN", "program": "dft", "energy_above_hull_meV_per_atom": 9, "magnetic_order": "antiferromagnetic"}, "notes_on_the_results": {"notes": ["They are fitted to E = −Σ J e·e over pairs of unit vectors, so a positive J favours parallel spins. There are 2 couplings, out to 8.9 Å, which take in those of longer bonds. Of the couplings, 1 is too small to tell from none, and taken as none. The fit has no separate term for one bond within that reach, at 8.30 Å, so its coupling is either missing or taken in by others. The fit misses the energies by 0.01 meV per spin, where those energies span 21 meV per spin.", "All of one atom's couplings add up to: Os +10.6 meV. In such a sum each counts as positive where it favours this order. In the model, parallel spins lie 21 meV per spin above this order, with the structure held.", "Cooled in UppASD, the model ends in a spiral or canted state, 2.6 meV per spin below this order. That gain is 33.3% of the cooled state's energy. In that state the Os–Os pairs at 4.79 Å that are parallel in this order have a mean cosine of −0.50, and the Os–Os pairs at 4.79 Å that are opposed in this order have a mean cosine of −0.50.", "In a classical Monte Carlo (UppASD) the cooled state orders at 19 K, against 61 K in mean field. Since that state isn't the collinear order that was calculated, neither of its temperatures is given as a value. In one direction its order has next to no stiffness, since its layers or chains are hardly coupled or since couplings cancel, and a lone layer or chain of such spins never quite orders. So the Monte Carlo's figure is only an estimate: the temperature at which the order spreads across the finite sample that was simulated, or across one of its layers. Whether and where the real crystal orders would depend on its anisotropy and on quantum fluctuations, which are left out.", "The remaining notes are on the crystal's structure and ground state.", "A non-collinear magnetic order, of which none was calculated, is likely to be lower.", "Without a U, the gap in r²SCAN of a compound with moments on an open d shell can be several times too narrow."]}, "run_times": {"this_property": ["r²SCAN single point, 6 runs (24 atoms, spin-polarised): from 4 s (36 k-points) to 15 s (30 k-points) on 16 vCPUs, summing to 53 s.", "UppASD, classical Heisenberg Monte Carlo temperature scan with the model's ground state (2 spins and 6 couplings per cell, supercells of some thousands of spins): 33 s on 16 vCPUs (AMD EPYC).", "Together these used 23 vCPU-minutes."]}}